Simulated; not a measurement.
{"formula": "YNbO2(SeO3)2", "space_group": "Cmce", "property": "band gap under pressure", "method": {"name": "r²SCAN, from cells of slightly less and more volume with the shape and atoms relaxed, at 0 K", "program": "dft", "known_error": "In our tests of r²SCAN on nine mostly stiff crystals without moments, the gap's dE/d ln V was on average 1.0 eV from the measured one and its dE/dP 7 meV per GPa, though a soft crystal's error per GPa can be many times that."}, "notes": ["The remaining notes are on the crystal's structure and ground state.", "The gap in r²SCAN is typically 20 to 30% too narrow, by our tests."], "caution": "Some of these results are doubtful; see the notes after them.", "values": {"gap_slope_with_pressure_meV_per_GPa": 17.2, "gap_slope_with_log_volume_eV": -1.08, "least_direct_gap_slope_with_log_volume_eV": -1.41, "hydrostatic_bulk_modulus_GPa": 63.0}, "structure": {"cell": {"a": 7.582, "b": 7.964, "c": 21.573}, "sites": [["Y", "8d", 0.246, 0, 0], ["Nb", "8e", 0.25, -0.0016, 0.25], ["Se", "8f", 0, 0.147, 0.1326], ["Se", "8f", 0, 0.1851, 0.4026], ["O", "8e", 0.25, 0.2729, 0.25], ["O", "8f", 0, 0.0138, 0.5655], ["O", "8f", 0, 0.0241, 0.2713], ["O", "8f", 0, 0.0753, 0.0581], ["O", "16g", 0.1759, 0.0295, 0.1581], ["O", "16g", 0.1753, 0.2469, 0.9459]], "relaxed_in": "r²SCAN", "starting_structure": "a calculated one from the Materials Cloud three-dimensional crystals database, as copied in the data set Massive Atomic Diversity"}, "ground_state": {"method": "r²SCAN", "program": "dft", "energy_above_hull_meV_per_atom": 0, "band_gap_eV": 2.79, "magnetic_order": "none"}, "notes_on_the_results": {"notes": ["With 2% less and more volume (steps of 0.02 in ln V), and the shape and atoms relaxed, the pressure changes by +1.33 and −1.19 GPa, which is a bulk modulus of 63.0 GPa. Each 1% of volume changes a by 0.11%, b by 0.31% and c by 0.59%.", "The r²SCAN gap changes by +24 meV when squeezed and by −20 meV when stretched, so dE/d ln V is −1.08 eV and dE/dP is 17.2 meV per GPa.", "The least direct gap changes by +31 meV when squeezed and by −26 meV when stretched, so its dE/d ln V is −1.41 eV and its dE/dP is 22.3 meV per GPa.", "Its elastic constants didn't settle whether the structure is mechanically stable, and these results are for it with its symmetry kept."]}, "run_times": {"this_property": ["r²SCAN relaxation in a fixed cell, 8 runs (48 atoms, 64 k-points): from 31 s (3 steps) to 54 s (5 steps) on 16 vCPUs (AMD EPYC), summing to 6.0 min.", "r²SCAN single point with band energies, 3 runs (48 atoms, bands at 24 k-points): from 19 s (18 k-points) to 22 s (16 k-points) on 16 vCPUs (AMD EPYC), summing to 61 s.", "Together these used 1.9 vCPU-hours."]}}